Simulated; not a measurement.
{"formula": "GdB6", "space_group": "Pm-3m", "property": "the elastic constants, and the bulk, shear and Young's moduli", "method": {"name": "small strains, starting from the crystal as relaxed in optB88-vdW", "program": "VASP 6.6.1", "run_in": "optB88-vdW", "as_run": ["VASP strained the relaxed crystal, in optB88-vdW."], "in_general": "The cell is strained slightly along each independent direction, its atoms are relaxed, and the elastic constants are read from the stresses, in the ground state's own method and magnetic order. The moduli are Hill's means for a dense polycrystal at 0 K. They say how a perfect crystal gives at first, and nothing of when it yields or breaks. Our DFT code, VASP or ABINIT gives the forces and stresses, and our own scripts fit the constants to them. Outside our DFT code they also relax the atoms, and they correct VASP's stress for its cutoff."}, "notes": ["VASP strained the relaxed crystal, in optB88-vdW."], "caution": "Some of these results are doubtful; see the notes after them.", "values": {"bulk_modulus_in_GPa": 169, "shear_modulus_in_GPa": 98, "Young's_modulus_in_GPa": 247}, "structure": {"cell": {"a": 4.111}, "sites": [["Gd", "1a", 0, 0, 0], ["B", "6f", 0.1988, 0.5, 0.5]], "relaxed_in": "optB88-vdW", "starting_structure": "a measured one from the Crystallography Open Database"}, "notes_on_the_results": {"notes": ["Elastic constants in GPa (atoms relaxed under strains of about 2%, averaged over magnetic domains): C₁₁ = 461, C₁₂ = 23.2, C₄₄ = 53.8.", "A polycrystal, by Hill's mean: bulk modulus 169 GPa, shear modulus 98.4 GPa, Young's modulus 247 GPa, Poisson's ratio 0.26. The crystal is so anisotropic that the mean is only a rough guide, since Reuss's and Voigt's bounds put the shear modulus between 77.0 and 120 GPa."]}, "run_times": {"this_calculation": ["The learned potential PET-OMat, finite-difference Hessian to precondition DFT's relaxation, 5 runs (14 atoms): 9 to 10 s each on 4 vCPUs (AMD EPYC), summing to 47 s.", "VASP, optB88-vdW relaxation in a fixed cell for the elastic constants, 5 runs (14 atoms, 1,400 k-points, spin-polarised): from 11 min (2 steps) to 36 min (3 steps) on 16 vCPUs, summing to 2.0 h.", "Together these used 32 vCPU-hours."]}}